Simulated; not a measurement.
{"material": "amorphous Pr₀.₉Sc₀.₁O₁.₅ on GaN", "family": "amorphous insulators on GaN and silicon carbide", "design": {"channel": "GaN", "host": "Pr", "guest": "Sc", "share": 0.1, "nitrogen": 0}, "what": "one periodic stack of amorphous Pr₀.₉Sc₀.₁O₁.₅ and GaN(0001), with two interfaces", "formula": "Ga120Pr36Sc4H18N120O69", "method": "Quenched from the melt with the learned potential PET-MAD, and partly relaxed in r²SCAN (our DFT code) with the channel's inner planes held. The barriers use this stack's line-up, HSE06 edges for the channel, and dielectric-dependent PBE0 edges for the vibrating glass. The channel is two mirrored halves, whose backs are capped with hydrogen and face each other across a gap.", "check_against_measurements": {"summary": "Barriers for holes were compared with 18 photoemission values from three groups, mostly of simple oxides on GaN. A change of insulator within one group's values was 0.63 eV off, against 1.03 eV for predicting no change, but among the metal oxides alone it was hardly better than predicting no change. Barriers for electrons failed the same check (1.6 eV off, no better than no change), and oxynitrides, the interface's own dipole and the other properties are unchecked.", "properties": {"barrier for holes": {"bar": "missed, with an error in a change of 0.63 eV, where 0.5 was allowed and predicting no change gives 1.03", "least_change_taken_as_resolved": "0.65 eV"}}, "failed": {"barrier for electrons": "an error in a change of 1.63 eV, against a bar of 0.50 and 1.60 for predicting no change"}}, "known_limit": "Against 12 measured cases on GaN and SiC, ten of this method's conduction edges were within about 0.8 eV, as often high as low. MgO's was about 3 eV too low, and that of an oxide of Al and Ti 1.5 eV too high. So a change in the barrier for electrons between insulators was no better than predicting none. Where our DFT code holds a lanthanide's 4f shell in the core, it uses pslibrary's PAW files with an added f projector. That projector was set by agreement with VASP, so a repeat in VASP isn't wholly independent.", "caveats": ["The learned potential treated Pr as La. DFT has Pr with its 4f shell in the core, so the edges leave out any 4f levels.", "By our own rule, a cell is partly crystallised if its cations' strongest Bragg peak is over half a perfect crystal's. Glassy ones have 0.15 to 0.4 of it, and some lie between.", "The hybrid's gaps of these glasses can miss those of real films by about 2 eV either way. Silica's is 9.9 eV against a measured 8.9 (Afanas'ev and Stesmans, 2000), and MgO's barriers on GaN are 2.3 eV for holes and 0.1 for electrons, against a measured 1.2 and 2.8 (Supardan and colleagues, 2019)."], "quench_ps": 13.8, "partly_crystallised": false, "strongest_bragg_peak_of_the_cations": 0.281, "barriers_ev": {"electrons": 1.321, "holes": 0.486}, "r2scan_gap_at_one_k_point_ev": 2.328, "largest_force_left_ev_angstrom": 0.864, "structure_from_learned_potential": {"lattice_angstrom": [[9.567, 5.524, 0.0], [-9.567, 5.524, 0.0], [0.0, 0.0, 48.719]], "sites_fractional": [["Ga", 0.9992, 0.4936, 0.5742], ["Ga", 0.1667, 0.8291, 0.5644], ["Ga", 0.9944, 0.9925, 0.5768], ["Ga", 0.1641, 0.331, 0.5765], ["Ga", 0.3311, 0.6796, 0.5762], ["Ga", 0.3198, 0.1576, 0.5764], ["Ga", 0.4952, 0.4991, 0.5782], ["Ga", 0.6665, 0.8357, 0.5793], ["Ga", 0.5008, 0.9986, 0.5679], ["Ga", 0.6614, 0.3289, 0.5755], ["Ga", 0.838, 0.6601, 0.577], ["Ga", 0.8334, 0.1655, 0.5793], ["N", 0.1621, 0.6609, 0.5598], ["N", 0.334, 0.9992, 0.561], ["N", 0.1588, 0.1614, 0.5625], ["N", 0.3319, 0.5067, 0.5645], ["N", 0.5028, 0.833, 0.562], ["N", 0.491, 0.3283, 0.5639], ["N", 0.6693, 0.6665, 0.5655], ["N", 0.8303, 0.9984, 0.5641], ["N", 0.6676, 0.1652, 0.5624], ["N", 0.8304, 0.4933, 0.5623], ["N", 0.9985, 0.8291, 0.5616], ["N", 0.9962, 0.3256, 0.5624], ["Ga", 0.1662, 0.6626, 0.5203], ["Ga", 0.3349, 0.0031, 0.5201], ["Ga", 0.1651, 0.1662, 0.5228], ["Ga", 0.3332, 0.5002, 0.5236], ["Ga", 0.501, 0.831, 0.5217], ["Ga", 0.4989, 0.3335, 0.5233], ["Ga", 0.6666, 0.6667, 0.5241], ["Ga", 0.8323, 0.0003, 0.5238], ["Ga", 0.6703, 0.1691, 0.5219], ["Ga", 0.8332, 0.4997, 0.5225], ["Ga", 0.996, 0.8331, 0.5213], ["Ga", 0.9994, 0.331, 0.5228], ["N", 0.0, 0.5, 0.5095], ["N", 0.1667, 0.8333, 0.5095], ["N", 0.0, 0.0, 0.5095], ["N", 0.1667, 0.3333, 0.5095], ["N", 0.3333, 0.6667, 0.5095], ["N", 0.3333, 0.1667, 0.5095], ["N", 0.5, 0.5, 0.5095], ["N", 0.6667, 0.8333, 0.5095], ["N", 0.5, 0.0, 0.5095], ["N", 0.6667, 0.3333, 0.5095], ["N", 0.8333, 0.6667, 0.5095], ["N", 0.8333, 0.1667, 0.5095], ["Ga", 0.0, 0.5, 0.4693], ["Ga", 0.1667, 0.8333, 0.4693], ["Ga", 0.0, 0.0, 0.4693], ["Ga", 0.1667, 0.3333, 0.4693], ["Ga", 0.3333, 0.6667, 0.4693], ["Ga", 0.3333, 0.1667, 0.4693], ["Ga", 0.5, 0.5, 0.4693], ["Ga", 0.6667, 0.8333, 0.4693], ["Ga", 0.5, 0.0, 0.4693], ["Ga", 0.6667, 0.3333, 0.4693], ["Ga", 0.8333, 0.6667, 0.4693], ["Ga", 0.8333, 0.1667, 0.4693], ["N", 0.1667, 0.6667, 0.4562], ["N", 0.3333, 1.0, 0.4562], ["N", 0.1667, 0.1667, 0.4562], ["N", 0.3333, 0.5, 0.4562], ["N", 0.5, 0.8333, 0.4562], ["N", 0.5, 0.3333, 0.4562], ["N", 0.6667, 0.6667, 0.4562], ["N", 0.8333, 1.0, 0.4562], ["N", 0.6667, 0.1667, 0.4562], ["N", 0.8333, 0.5, 0.4562], ["N", 0.0, 0.8333, 0.4562], ["N", 1.0, 0.3333, 0.4562], ["Ga", 0.1667, 0.6667, 0.416], ["Ga", 0.3333, 1.0, 0.416], ["Ga", 0.1667, 0.1667, 0.416], ["Ga", 0.3333, 0.5, 0.416], ["Ga", 0.5, 0.8333, 0.416], ["Ga", 0.5, 0.3333, 0.416], ["Ga", 0.6667, 0.6667, 0.416], ["Ga", 0.8333, 1.0, 0.416], ["Ga", 0.6667, 0.1667, 0.416], ["Ga", 0.8333, 0.5, 0.416], ["Ga", 0.0, 0.8333, 0.416], ["Ga", 1.0, 0.3333, 0.416], ["N", 0.0, 0.5, 0.4028], ["N", 0.1667, 0.8333, 0.4028], ["N", 0.0, 0.0, 0.4028], ["N", 0.1667, 0.3333, 0.4028], ["N", 0.3333, 0.6667, 0.4028], ["N", 0.3333, 0.1667, 0.4028], ["N", 0.5, 0.5, 0.4028], ["N", 0.6667, 0.8333, 0.4028], ["N", 0.5, 0.0, 0.4028], ["N", 0.6667, 0.3333, 0.4028], ["N", 0.8333, 0.6667, 0.4028], ["N", 0.8333, 0.1667, 0.4028], ["Ga", 0.0, 0.5, 0.3627], ["Ga", 0.1667, 0.8333, 0.3627], ["Ga", 0.0, 0.0, 0.3627], ["Ga", 0.1667, 0.3333, 0.3627], ["Ga", 0.3333, 0.6667, 0.3627], ["Ga", 0.3333, 0.1667, 0.3627], ["Ga", 0.5, 0.5, 0.3627], ["Ga", 0.6667, 0.8333, 0.3627], ["Ga", 0.5, 0.0, 0.3627], ["Ga", 0.6667, 0.3333, 0.3627], ["Ga", 0.8333, 0.6667, 0.3627], ["Ga", 0.8333, 0.1667, 0.3627], ["N", 0.1667, 0.6667, 0.3495], ["N", 0.3333, 1.0, 0.3495], ["N", 0.1667, 0.1667, 0.3495], ["N", 0.3333, 0.5, 0.3495], ["N", 0.5, 0.8333, 0.3495], ["N", 0.5, 0.3333, 0.3495], ["N", 0.6667, 0.6667, 0.3495], ["N", 0.8333, 1.0, 0.3495], ["N", 0.6667, 0.1667, 0.3495], ["N", 0.8333, 0.5, 0.3495], ["N", 0.0, 0.8333, 0.3495], ["N", 1.0, 0.3333, 0.3495], ["H", 0.3333, 1.0, 0.3286], ["H", 0.1667, 0.1667, 0.3286], ["H", 0.3333, 0.5, 0.3286], ["H", 0.5, 0.8333, 0.3286], ["H", 0.6667, 0.6667, 0.3286], ["H", 0.6667, 0.1667, 0.3286], ["H", 0.8333, 0.5, 0.3286], ["H", 0.0, 0.8333, 0.3286], ["H", 1.0, 0.3333, 0.3286], ["Ga", 0.0022, 0.505, 0.9981], ["Ga", 0.1697, 0.8346, 0.009], ["Ga", 0.0102, 0.0038, 0.0013], ["Ga", 0.1729, 0.3317, 0.9968], ["Ga", 0.3427, 0.6626, 0.9988], ["Ga", 0.3434, 0.1709, 0.9979], ["Ga", 0.508, 0.5005, 0.9983], ["Ga", 0.6684, 0.8316, 0.0098], ["Ga", 0.4915, 0.9887, 0.0], ["Ga", 0.6724, 0.3387, 0.0008], ["Ga", 0.8378, 0.6726, 0.9996], ["Ga", 0.8253, 0.1604, 0.998], ["N", 0.175, 0.6678, 0.0125], ["N", 0.3351, 0.0029, 0.0144], ["N", 0.1759, 0.1704, 0.0128], ["N", 0.3373, 0.4961, 0.0123], ["N", 0.5005, 0.8302, 0.0145], ["N", 0.5046, 0.3354, 0.0132], ["N", 0.6696, 0.6655, 0.0146], ["N", 0.8376, 0.0008, 0.0131], ["N", 0.6609, 0.1613, 0.0124], ["N", 0.8398, 0.5069, 0.0133], ["N", 0.003, 0.8349, 0.0147], ["N", 0.9994, 0.3312, 0.0099], ["Ga", 0.1673, 0.6639, 0.0538], ["Ga", 0.3358, 0.0036, 0.0545], ["Ga", 0.1695, 0.1689, 0.0528], ["Ga", 0.3338, 0.4984, 0.0525], ["Ga", 0.4974, 0.8329, 0.0547], ["Ga", 0.5003, 0.3336, 0.053], ["Ga", 0.6663, 0.6631, 0.0546], ["Ga", 0.8362, 0.0031, 0.0543], ["Ga", 0.6662, 0.1664, 0.0528], ["Ga", 0.8344, 0.5007, 0.0532], ["Ga", 0.9981, 0.8332, 0.0548], ["Ga", 0.0007, 0.333, 0.0517], ["N", 0.0, 0.5, 0.0664], ["N", 0.1667, 0.8333, 0.0664], ["N", 0.0, 0.0, 0.0664], ["N", 0.1667, 0.3333, 0.0664], ["N", 0.3333, 0.6667, 0.0664], ["N", 0.3333, 0.1667, 0.0664], ["N", 0.5, 0.5, 0.0664], ["N", 0.6667, 0.8333, 0.0664], ["N", 0.5, 0.0, 0.0664], ["N", 0.6667, 0.3333, 0.0664], ["N", 0.8333, 0.6667, 0.0664], ["N", 0.8333, 0.1667, 0.0664], ["Ga", 0.0, 0.5, 0.1066], ["Ga", 0.1667, 0.8333, 0.1066], ["Ga", 0.0, 0.0, 0.1066], ["Ga", 0.1667, 0.3333, 0.1066], ["Ga", 0.3333, 0.6667, 0.1066], ["Ga", 0.3333, 0.1667, 0.1066], ["Ga", 0.5, 0.5, 0.1066], ["Ga", 0.6667, 0.8333, 0.1066], ["Ga", 0.5, 0.0, 0.1066], ["Ga", 0.6667, 0.3333, 0.1066], ["Ga", 0.8333, 0.6667, 0.1066], ["Ga", 0.8333, 0.1667, 0.1066], ["N", 0.1667, 0.6667, 0.1198], ["N", 0.3333, 1.0, 0.1198], ["N", 0.1667, 0.1667, 0.1198], ["N", 0.3333, 0.5, 0.1198], ["N", 0.5, 0.8333, 0.1198], ["N", 0.5, 0.3333, 0.1198], ["N", 0.6667, 0.6667, 0.1198], ["N", 0.8333, 1.0, 0.1198], ["N", 0.6667, 0.1667, 0.1198], ["N", 0.8333, 0.5, 0.1198], ["N", 0.0, 0.8333, 0.1198], ["N", 1.0, 0.3333, 0.1198], ["Ga", 0.1667, 0.6667, 0.1599], ["Ga", 0.3333, 1.0, 0.1599], ["Ga", 0.1667, 0.1667, 0.1599], ["Ga", 0.3333, 0.5, 0.1599], ["Ga", 0.5, 0.8333, 0.1599], ["Ga", 0.5, 0.3333, 0.1599], ["Ga", 0.6667, 0.6667, 0.1599], ["Ga", 0.8333, 1.0, 0.1599], ["Ga", 0.6667, 0.1667, 0.1599], ["Ga", 0.8333, 0.5, 0.1599], ["Ga", 0.0, 0.8333, 0.1599], ["Ga", 1.0, 0.3333, 0.1599], ["N", 0.0, 0.5, 0.1731], ["N", 0.1667, 0.8333, 0.1731], ["N", 0.0, 0.0, 0.1731], ["N", 0.1667, 0.3333, 0.1731], ["N", 0.3333, 0.6667, 0.1731], ["N", 0.3333, 0.1667, 0.1731], ["N", 0.5, 0.5, 0.1731], ["N", 0.6667, 0.8333, 0.1731], ["N", 0.5, 0.0, 0.1731], ["N", 0.6667, 0.3333, 0.1731], ["N", 0.8333, 0.6667, 0.1731], ["N", 0.8333, 0.1667, 0.1731], ["Ga", 0.0, 0.5, 0.2132], ["Ga", 0.1667, 0.8333, 0.2132], ["Ga", 0.0, 0.0, 0.2132], ["Ga", 0.1667, 0.3333, 0.2132], ["Ga", 0.3333, 0.6667, 0.2132], ["Ga", 0.3333, 0.1667, 0.2132], ["Ga", 0.5, 0.5, 0.2132], ["Ga", 0.6667, 0.8333, 0.2132], ["Ga", 0.5, 0.0, 0.2132], ["Ga", 0.6667, 0.3333, 0.2132], ["Ga", 0.8333, 0.6667, 0.2132], ["Ga", 0.8333, 0.1667, 0.2132], ["N", 0.1667, 0.6667, 0.2264], ["N", 0.3333, 1.0, 0.2264], ["N", 0.1667, 0.1667, 0.2264], ["N", 0.3333, 0.5, 0.2264], ["N", 0.5, 0.8333, 0.2264], ["N", 0.5, 0.3333, 0.2264], ["N", 0.6667, 0.6667, 0.2264], ["N", 0.8333, 1.0, 0.2264], ["N", 0.6667, 0.1667, 0.2264], ["N", 0.8333, 0.5, 0.2264], ["N", 0.0, 0.8333, 0.2264], ["N", 1.0, 0.3333, 0.2264], ["H", 0.3333, 1.0, 0.2473], ["H", 0.1667, 0.1667, 0.2473], ["H", 0.3333, 0.5, 0.2473], ["H", 0.5, 0.8333, 0.2473], ["H", 0.6667, 0.6667, 0.2473], ["H", 0.6667, 0.1667, 0.2473], ["H", 0.8333, 0.5, 0.2473], ["H", 0.0, 0.8333, 0.2473], ["H", 1.0, 0.3333, 0.2473], ["O", 0.175, 0.3281, 0.6139], ["Pr", 0.2437, 0.3224, 0.8306], ["O", 0.1374, 0.8084, 0.716], ["Pr", 0.695, 0.6973, 0.7667], ["O", 0.4405, 0.4788, 0.718], ["Pr", 0.6472, 0.026, 0.6478], ["O", 0.7691, 0.748, 0.9087], ["O", 0.7669, 0.2174, 0.6752], ["O", 0.8411, 0.7172, 0.9637], ["O", 0.4725, 0.6825, 0.8906], ["O", 0.1835, 0.7889, 0.7988], ["O", 0.6767, 0.4594, 0.6622], ["Pr", 0.8594, 0.3801, 0.8647], ["O", 0.6807, 0.2037, 0.8371], ["O", 0.8283, 0.6522, 0.7321], ["O", 0.2411, 0.2057, 0.8807], ["Pr", 0.5046, 0.9262, 0.8701], ["Pr", 0.3215, 0.0169, 0.6936], ["O", 0.3638, 0.6598, 0.9617], ["O", 0.0977, 0.9377, 0.666], ["O", 0.0735, 0.634, 0.6589], ["Sc", 0.0151, 0.0315, 0.7861], ["O", 0.4381, 0.939, 0.9641], ["O", 0.224, 0.3873, 0.785], ["O", 0.4683, 0.8888, 0.8187], ["Pr", 0.0435, 0.724, 0.7596], ["O", 0.199, 0.072, 0.7697], ["O", 0.554, 0.4541, 0.8991], ["Pr", 0.6464, 0.6669, 0.8709], ["O", 0.1579, 0.5948, 0.7512], ["O", 0.4971, 0.2193, 0.72], ["O", 0.3608, 0.5664, 0.8332], ["O", 0.6452, 0.8384, 0.6169], ["Sc", 0.2624, 0.3886, 0.6943], ["Pr", 0.4602, 0.242, 0.8714], ["Sc", 0.9333, 0.2261, 0.6955], ["O", 0.7503, 0.866, 0.7333], ["O", 0.6971, 0.3538, 0.9637], ["Pr", 0.2313, 0.5423, 0.6356], ["O", 0.8894, 0.0427, 0.6782], ["Pr", 0.1851, 0.1186, 0.9316], ["Pr", 0.8491, 0.4074, 0.6407], ["O", 0.0565, 0.6346, 0.8621], ["O", 0.1508, 0.9006, 0.9179], ["O", 0.9923, 0.8562, 0.8608], ["O", 0.2957, 0.7904, 0.8937], ["Pr", 0.9814, 0.3292, 0.9368], ["O", 0.4232, 0.2611, 0.8221], ["Pr", 0.3272, 0.6676, 0.7936], ["Pr", 0.961, 0.699, 0.8269], ["Pr", 0.697, 0.6742, 0.6371], ["O", 0.7877, 0.1234, 0.9607], ["O", 0.066, 0.0965, 0.823], ["Pr", 0.9022, 0.8605, 0.7024], ["O", 0.8269, 0.3717, 0.9096], ["O", 0.8729, 0.6513, 0.6143], ["O", 0.372, 0.167, 0.9608], ["Pr", 0.5751, 0.1453, 0.9421], ["O", 0.4953, 0.9409, 0.7078], ["O", 0.1804, 0.5125, 0.9163], ["O", 0.9119, 0.8196, 0.7886], ["O", 0.4985, 0.497, 0.6162], ["Pr", 0.6402, 0.4672, 0.7076], ["O", 0.185, 0.3267, 0.9587], ["O", 0.8905, 0.1167, 0.7791], ["O", 0.0159, 0.0071, 0.9642], ["O", 0.2789, 0.1033, 0.6122], ["Pr", 0.1123, 0.8229, 0.6298], ["O", 0.6544, 0.306, 0.6125], ["Pr", 0.7032, 0.0424, 0.8111], ["O", 0.5483, 0.5215, 0.9617], ["O", 0.9775, 0.944, 0.6131], ["Pr", 0.2302, 0.5735, 0.8719], ["Pr", 0.3505, 0.0193, 0.8074], ["O", 0.9574, 0.0934, 0.9147], ["Pr", 0.2274, 0.7391, 0.9398], ["O", 0.498, 0.7197, 0.7634], ["Pr", 0.5171, 0.742, 0.714], ["Pr", 0.3916, 0.5132, 0.9311], ["Pr", 0.9693, 0.0531, 0.8681], ["Pr", 0.1121, 0.5937, 0.7023], ["O", 0.819, 0.1669, 0.6169], ["O", 0.7255, 0.9359, 0.8537], ["O", 0.0223, 0.538, 0.961], ["Pr", 0.4619, 0.2741, 0.6382], ["O", 0.3118, 0.597, 0.6854], ["O", 0.683, 0.7084, 0.6841], ["O", 0.0427, 0.3313, 0.8566], ["O", 0.3122, 0.7437, 0.6102], ["Sc", 0.1603, 0.8549, 0.8794], ["Pr", 0.338, 0.3099, 0.7555], ["Pr", 0.0113, 0.3596, 0.7655], ["O", 0.0324, 0.4965, 0.6105], ["O", 0.1253, 0.2905, 0.7241], ["Pr", 0.6629, 0.3634, 0.8015], ["O", 0.3249, 0.9906, 0.8549], ["O", 0.4478, 0.055, 0.6552], ["Pr", 0.7504, 0.537, 0.9331], ["O", 0.905, 0.5012, 0.7892], ["O", 0.293, 0.2532, 0.6724], ["O", 0.5724, 0.451, 0.7682], ["O", 0.5886, 0.1355, 0.7795], ["Pr", 0.6391, 0.1358, 0.7327], ["O", 0.0798, 0.3567, 0.6705], ["Pr", 0.809, 0.9037, 0.9424], ["O", 0.7433, 0.5137, 0.8417], ["O", 0.8796, 0.3255, 0.7261], ["O", 0.5412, 0.1151, 0.8959], ["Pr", 0.073, 0.131, 0.6427]]}, "structure_after_r2scan": {"lattice_angstrom": [[9.567, 5.524, 0.0], [-9.567, 5.524, 0.0], [0.0, 0.0, 48.719]], "sites_fractional": [["Ga", 0.9934, 0.4899, 0.5741], ["Ga", 0.1799, 0.8187, 0.5727], ["Ga", 0.9957, 0.9933, 0.5765], ["Ga", 0.1666, 0.3355, 0.5774], ["Ga", 0.3257, 0.6784, 0.5735], ["Ga", 0.3188, 0.1555, 0.576], ["Ga", 0.4979, 0.502, 0.5776], ["Ga", 0.6634, 0.8382, 0.5788], ["Ga", 0.4994, 0.9988, 0.5689], ["Ga", 0.6602, 0.3251, 0.578], ["Ga", 0.839, 0.6645, 0.5779], ["Ga", 0.8378, 0.1639, 0.5786], ["N", 0.1551, 0.6499, 0.5581], ["N", 0.3327, 0.9974, 0.5611], ["N", 0.1595, 0.165, 0.5627], ["N", 0.3336, 0.5082, 0.5641], ["N", 0.4994, 0.8326, 0.5614], ["N", 0.4923, 0.3278, 0.5646], ["N", 0.6708, 0.6703, 0.5651], ["N", 0.8303, 0.9958, 0.5632], ["N", 0.6692, 0.1646, 0.5633], ["N", 0.8248, 0.4928, 0.5634], ["N", 0.0103, 0.8294, 0.5642], ["N", 0.9977, 0.326, 0.5623], ["Ga", 0.1649, 0.6643, 0.52], ["Ga", 0.3323, 0.0005, 0.5212], ["Ga", 0.165, 0.1669, 0.523], ["Ga", 0.333, 0.5005, 0.5234], ["Ga", 0.501, 0.8318, 0.5215], ["Ga", 0.4993, 0.333, 0.5238], ["Ga", 0.6677, 0.6677, 0.5242], ["Ga", 0.8327, 0.9998, 0.5235], ["Ga", 0.6698, 0.1689, 0.5225], ["Ga", 0.8322, 0.4996, 0.5232], ["Ga", 0.0007, 0.8328, 0.5233], ["Ga", 0.0001, 0.3319, 0.5229], ["N", 0.0, 0.5, 0.5095], ["N", 0.1667, 0.8333, 0.5095], ["N", 0.0, 0.0, 0.5095], ["N", 0.1667, 0.3333, 0.5095], ["N", 0.3333, 0.6667, 0.5095], ["N", 0.3333, 0.1667, 0.5095], ["N", 0.5, 0.5, 0.5095], ["N", 0.6667, 0.8333, 0.5095], ["N", 0.5, 0.0, 0.5095], ["N", 0.6667, 0.3333, 0.5095], ["N", 0.8333, 0.6667, 0.5095], ["N", 0.8333, 0.1667, 0.5095], ["Ga", 0.0, 0.5, 0.4693], ["Ga", 0.1667, 0.8333, 0.4693], ["Ga", 0.0, 0.0, 0.4693], ["Ga", 0.1667, 0.3333, 0.4693], ["Ga", 0.3333, 0.6667, 0.4693], ["Ga", 0.3333, 0.1667, 0.4693], ["Ga", 0.5, 0.5, 0.4693], ["Ga", 0.6667, 0.8333, 0.4693], ["Ga", 0.5, 0.0, 0.4693], ["Ga", 0.6667, 0.3333, 0.4693], ["Ga", 0.8333, 0.6667, 0.4693], ["Ga", 0.8333, 0.1667, 0.4693], ["N", 0.1667, 0.6667, 0.4562], ["N", 0.3333, 1.0, 0.4562], ["N", 0.1667, 0.1667, 0.4562], ["N", 0.3333, 0.5, 0.4562], ["N", 0.5, 0.8333, 0.4562], ["N", 0.5, 0.3333, 0.4562], ["N", 0.6667, 0.6667, 0.4562], ["N", 0.8333, 1.0, 0.4562], ["N", 0.6667, 0.1667, 0.4562], ["N", 0.8333, 0.5, 0.4562], ["N", 0.0, 0.8333, 0.4562], ["N", 1.0, 0.3333, 0.4562], ["Ga", 0.1667, 0.6667, 0.416], ["Ga", 0.3333, 1.0, 0.416], ["Ga", 0.1667, 0.1667, 0.416], ["Ga", 0.3333, 0.5, 0.416], ["Ga", 0.5, 0.8333, 0.416], ["Ga", 0.5, 0.3333, 0.416], ["Ga", 0.6667, 0.6667, 0.416], ["Ga", 0.8333, 1.0, 0.416], ["Ga", 0.6667, 0.1667, 0.416], ["Ga", 0.8333, 0.5, 0.416], ["Ga", 0.0, 0.8333, 0.416], ["Ga", 1.0, 0.3333, 0.416], ["N", 0.0, 0.5, 0.4028], ["N", 0.1667, 0.8333, 0.4028], ["N", 0.0, 0.0, 0.4028], ["N", 0.1667, 0.3333, 0.4028], ["N", 0.3333, 0.6667, 0.4028], ["N", 0.3333, 0.1667, 0.4028], ["N", 0.5, 0.5, 0.4028], ["N", 0.6667, 0.8333, 0.4028], ["N", 0.5, 0.0, 0.4028], ["N", 0.6667, 0.3333, 0.4028], ["N", 0.8333, 0.6667, 0.4028], ["N", 0.8333, 0.1667, 0.4028], ["Ga", 0.0, 0.5, 0.3627], ["Ga", 0.1667, 0.8333, 0.3627], ["Ga", 0.0, 0.0, 0.3627], ["Ga", 0.1667, 0.3333, 0.3627], ["Ga", 0.3333, 0.6667, 0.3627], ["Ga", 0.3333, 0.1667, 0.3627], ["Ga", 0.5, 0.5, 0.3627], ["Ga", 0.6667, 0.8333, 0.3627], ["Ga", 0.5, 0.0, 0.3627], ["Ga", 0.6667, 0.3333, 0.3627], ["Ga", 0.8333, 0.6667, 0.3627], ["Ga", 0.8333, 0.1667, 0.3627], ["N", 0.1667, 0.6667, 0.3495], ["N", 0.3333, 1.0, 0.3495], ["N", 0.1667, 0.1667, 0.3495], ["N", 0.3333, 0.5, 0.3495], ["N", 0.5, 0.8333, 0.3495], ["N", 0.5, 0.3333, 0.3495], ["N", 0.6667, 0.6667, 0.3495], ["N", 0.8333, 1.0, 0.3495], ["N", 0.6667, 0.1667, 0.3495], ["N", 0.8333, 0.5, 0.3495], ["N", 0.0, 0.8333, 0.3495], ["N", 1.0, 0.3333, 0.3495], ["H", 0.3333, 1.0, 0.3286], ["H", 0.1667, 0.1667, 0.3286], ["H", 0.3333, 0.5, 0.3286], ["H", 0.5, 0.8333, 0.3286], ["H", 0.6667, 0.6667, 0.3286], ["H", 0.6667, 0.1667, 0.3286], ["H", 0.8333, 0.5, 0.3286], ["H", 0.0, 0.8333, 0.3286], ["H", 1.0, 0.3333, 0.3286], ["Ga", 0.0019, 0.507, 0.9979], ["Ga", 0.1695, 0.8358, 0.0082], ["Ga", 0.0096, 0.0047, 0.0014], ["Ga", 0.1715, 0.3328, 0.9959], ["Ga", 0.3418, 0.6636, 0.9981], ["Ga", 0.3425, 0.1722, 0.9975], ["Ga", 0.5048, 0.5001, 0.9977], ["Ga", 0.667, 0.8308, 0.0091], ["Ga", 0.4902, 0.9896, 0.9996], ["Ga", 0.6714, 0.3405, 0.0004], ["Ga", 0.8359, 0.6736, 0.9994], ["Ga", 0.8231, 0.1615, 0.9978], ["N", 0.1751, 0.6692, 0.0127], ["N", 0.3344, 0.0042, 0.0143], ["N", 0.1755, 0.1724, 0.0128], ["N", 0.3355, 0.497, 0.0122], ["N", 0.5, 0.8313, 0.0143], ["N", 0.5036, 0.3365, 0.0133], ["N", 0.6666, 0.6645, 0.0147], ["N", 0.8359, 0.0013, 0.0131], ["N", 0.6594, 0.1626, 0.0124], ["N", 0.8393, 0.5083, 0.0133], ["N", 0.0027, 0.8355, 0.0147], ["N", 0.998, 0.3319, 0.0099], ["Ga", 0.1675, 0.6644, 0.0534], ["Ga", 0.3355, 0.0036, 0.0541], ["Ga", 0.17, 0.1696, 0.0524], ["Ga", 0.3336, 0.4984, 0.052], ["Ga", 0.4974, 0.8329, 0.0542], ["Ga", 0.5002, 0.3338, 0.0527], ["Ga", 0.6658, 0.663, 0.0543], ["Ga", 0.8357, 0.0029, 0.0539], ["Ga", 0.6658, 0.1665, 0.0525], ["Ga", 0.8343, 0.501, 0.0529], ["Ga", 0.9983, 0.8331, 0.0544], ["Ga", 0.0006, 0.3331, 0.0513], ["N", 0.0, 0.5, 0.0664], ["N", 0.1667, 0.8333, 0.0664], ["N", 0.0, 0.0, 0.0664], ["N", 0.1667, 0.3333, 0.0664], ["N", 0.3333, 0.6667, 0.0664], ["N", 0.3333, 0.1667, 0.0664], ["N", 0.5, 0.5, 0.0664], ["N", 0.6667, 0.8333, 0.0664], ["N", 0.5, 0.0, 0.0664], ["N", 0.6667, 0.3333, 0.0664], ["N", 0.8333, 0.6667, 0.0664], ["N", 0.8333, 0.1667, 0.0664], ["Ga", 0.0, 0.5, 0.1066], ["Ga", 0.1667, 0.8333, 0.1066], ["Ga", 0.0, 0.0, 0.1066], ["Ga", 0.1667, 0.3333, 0.1066], ["Ga", 0.3333, 0.6667, 0.1066], ["Ga", 0.3333, 0.1667, 0.1066], ["Ga", 0.5, 0.5, 0.1066], ["Ga", 0.6667, 0.8333, 0.1066], ["Ga", 0.5, 0.0, 0.1066], ["Ga", 0.6667, 0.3333, 0.1066], ["Ga", 0.8333, 0.6667, 0.1066], ["Ga", 0.8333, 0.1667, 0.1066], ["N", 0.1667, 0.6667, 0.1198], ["N", 0.3333, 1.0, 0.1198], ["N", 0.1667, 0.1667, 0.1198], ["N", 0.3333, 0.5, 0.1198], ["N", 0.5, 0.8333, 0.1198], ["N", 0.5, 0.3333, 0.1198], ["N", 0.6667, 0.6667, 0.1198], ["N", 0.8333, 1.0, 0.1198], ["N", 0.6667, 0.1667, 0.1198], ["N", 0.8333, 0.5, 0.1198], ["N", 0.0, 0.8333, 0.1198], ["N", 1.0, 0.3333, 0.1198], ["Ga", 0.1667, 0.6667, 0.1599], ["Ga", 0.3333, 1.0, 0.1599], ["Ga", 0.1667, 0.1667, 0.1599], ["Ga", 0.3333, 0.5, 0.1599], ["Ga", 0.5, 0.8333, 0.1599], ["Ga", 0.5, 0.3333, 0.1599], ["Ga", 0.6667, 0.6667, 0.1599], ["Ga", 0.8333, 1.0, 0.1599], ["Ga", 0.6667, 0.1667, 0.1599], ["Ga", 0.8333, 0.5, 0.1599], ["Ga", 0.0, 0.8333, 0.1599], ["Ga", 1.0, 0.3333, 0.1599], ["N", 0.0, 0.5, 0.1731], ["N", 0.1667, 0.8333, 0.1731], ["N", 0.0, 0.0, 0.1731], ["N", 0.1667, 0.3333, 0.1731], ["N", 0.3333, 0.6667, 0.1731], ["N", 0.3333, 0.1667, 0.1731], ["N", 0.5, 0.5, 0.1731], ["N", 0.6667, 0.8333, 0.1731], ["N", 0.5, 0.0, 0.1731], ["N", 0.6667, 0.3333, 0.1731], ["N", 0.8333, 0.6667, 0.1731], ["N", 0.8333, 0.1667, 0.1731], ["Ga", 0.0, 0.5, 0.2132], ["Ga", 0.1667, 0.8333, 0.2132], ["Ga", 0.0, 0.0, 0.2132], ["Ga", 0.1667, 0.3333, 0.2132], ["Ga", 0.3333, 0.6667, 0.2132], ["Ga", 0.3333, 0.1667, 0.2132], ["Ga", 0.5, 0.5, 0.2132], ["Ga", 0.6667, 0.8333, 0.2132], ["Ga", 0.5, 0.0, 0.2132], ["Ga", 0.6667, 0.3333, 0.2132], ["Ga", 0.8333, 0.6667, 0.2132], ["Ga", 0.8333, 0.1667, 0.2132], ["N", 0.1667, 0.6667, 0.2264], ["N", 0.3333, 1.0, 0.2264], ["N", 0.1667, 0.1667, 0.2264], ["N", 0.3333, 0.5, 0.2264], ["N", 0.5, 0.8333, 0.2264], ["N", 0.5, 0.3333, 0.2264], ["N", 0.6667, 0.6667, 0.2264], ["N", 0.8333, 1.0, 0.2264], ["N", 0.6667, 0.1667, 0.2264], ["N", 0.8333, 0.5, 0.2264], ["N", 0.0, 0.8333, 0.2264], ["N", 1.0, 0.3333, 0.2264], ["H", 0.3333, 1.0, 0.2473], ["H", 0.1667, 0.1667, 0.2473], ["H", 0.3333, 0.5, 0.2473], ["H", 0.5, 0.8333, 0.2473], ["H", 0.6667, 0.6667, 0.2473], ["H", 0.6667, 0.1667, 0.2473], ["H", 0.8333, 0.5, 0.2473], ["H", 0.0, 0.8333, 0.2473], ["H", 1.0, 0.3333, 0.2473], ["O", 0.1829, 0.3526, 0.6146], ["Pr", 0.2327, 0.3394, 0.8293], ["O", 0.1093, 0.8507, 0.7173], ["Pr", 0.6808, 0.7202, 0.7675], ["O", 0.4269, 0.5026, 0.7177], ["Pr", 0.6539, 0.0816, 0.645], ["O", 0.7572, 0.7541, 0.9104], ["O", 0.7726, 0.2693, 0.6719], ["O", 0.8319, 0.722, 0.9645], ["O", 0.4582, 0.6869, 0.8901], ["O", 0.1632, 0.8027, 0.7976], ["O", 0.6541, 0.4781, 0.6622], ["Pr", 0.8535, 0.4, 0.8649], ["O", 0.6697, 0.2311, 0.8384], ["O", 0.8019, 0.67, 0.7326], ["O", 0.2368, 0.2222, 0.8848], ["Pr", 0.4856, 0.9298, 0.8695], ["Pr", 0.2976, 0.0614, 0.6953], ["O", 0.3665, 0.6652, 0.9614], ["O", 0.0768, 0.9741, 0.6676], ["O", 0.0741, 0.6632, 0.6593], ["Sc", 0.0044, 0.0512, 0.7879], ["O", 0.4333, 0.9416, 0.9639], ["O", 0.2029, 0.4098, 0.7853], ["O", 0.4523, 0.9024, 0.8191], ["Pr", 0.0124, 0.7264, 0.7594], ["O", 0.1942, 0.1094, 0.7722], ["O", 0.5504, 0.4652, 0.8986], ["Pr", 0.6449, 0.6808, 0.8714], ["O", 0.1279, 0.6062, 0.7469], ["O", 0.4784, 0.2388, 0.7228], ["O", 0.3397, 0.5834, 0.8326], ["O", 0.6231, 0.8457, 0.6154], ["Sc", 0.2502, 0.4098, 0.6929], ["Pr", 0.4497, 0.25, 0.8718], ["Sc", 0.916, 0.2528, 0.6955], ["O", 0.7349, 0.8947, 0.7341], ["O", 0.6966, 0.3581, 0.9638], ["Pr", 0.208, 0.5621, 0.6355], ["O", 0.8602, 0.0693, 0.6776], ["Pr", 0.1815, 0.1249, 0.9315], ["Pr", 0.846, 0.4639, 0.6433], ["O", 0.0445, 0.6431, 0.8612], ["O", 0.1442, 0.9042, 0.9197], ["O", 0.9749, 0.8655, 0.863], ["O", 0.28, 0.7939, 0.8931], ["Pr", 0.976, 0.3354, 0.9355], ["O", 0.4112, 0.2794, 0.8247], ["Pr", 0.3089, 0.6856, 0.7937], ["Pr", 0.9524, 0.721, 0.8273], ["Pr", 0.6814, 0.6918, 0.6376], ["O", 0.7806, 0.1244, 0.9608], ["O", 0.0628, 0.1073, 0.825], ["Pr", 0.8876, 0.8838, 0.7037], ["O", 0.8215, 0.3856, 0.9103], ["O", 0.8614, 0.668, 0.6161], ["O", 0.3708, 0.1703, 0.9606], ["Pr", 0.5712, 0.1498, 0.9418], ["O", 0.4242, 0.9166, 0.7118], ["O", 0.1753, 0.5176, 0.9165], ["O", 0.8989, 0.8366, 0.7891], ["O", 0.5022, 0.5049, 0.615], ["Pr", 0.6198, 0.482, 0.7085], ["O", 0.1817, 0.3297, 0.9582], ["O", 0.8805, 0.1378, 0.7835], ["O", 0.0168, 0.0126, 0.9649], ["O", 0.2762, 0.1043, 0.6119], ["Pr", 0.1077, 0.8679, 0.6316], ["O", 0.6505, 0.2912, 0.6154], ["Pr", 0.6888, 0.067, 0.8134], ["O", 0.5371, 0.5164, 0.9611], ["O", 0.9709, 0.9618, 0.6134], ["Pr", 0.2167, 0.5808, 0.8717], ["Pr", 0.3307, 0.036, 0.8082], ["O", 0.9545, 0.1073, 0.9157], ["Pr", 0.2252, 0.7412, 0.9391], ["O", 0.4771, 0.7316, 0.7625], ["Pr", 0.5126, 0.7581, 0.7138], ["Pr", 0.3858, 0.5183, 0.9289], ["Pr", 0.9578, 0.0691, 0.8685], ["Pr", 0.1742, 0.6892, 0.7024], ["O", 0.8431, 0.1614, 0.616], ["O", 0.7151, 0.9534, 0.8544], ["O", 0.0252, 0.5443, 0.9614], ["Pr", 0.4487, 0.2894, 0.6385], ["O", 0.3217, 0.6217, 0.6804], ["O", 0.6772, 0.7301, 0.6841], ["O", 0.0295, 0.3384, 0.8584], ["O", 0.2702, 0.7735, 0.6031], ["Sc", 0.1453, 0.8619, 0.8805], ["Pr", 0.323, 0.3412, 0.7562], ["Pr", 0.9877, 0.3707, 0.7639], ["O", 0.0097, 0.4959, 0.6107], ["O", 0.1113, 0.3165, 0.7232], ["Pr", 0.6462, 0.3838, 0.8027], ["O", 0.3077, 0.0003, 0.8557], ["O", 0.4325, 0.0797, 0.6586], ["Pr", 0.7339, 0.5408, 0.9332], ["O", 0.8858, 0.5083, 0.7874], ["O", 0.2904, 0.2711, 0.674], ["O", 0.5549, 0.4752, 0.7704], ["O", 0.559, 0.1482, 0.7827], ["Pr", 0.5898, 0.1213, 0.737], ["O", 0.0757, 0.3745, 0.6687], ["Pr", 0.8109, 0.9176, 0.9431], ["O", 0.7325, 0.5412, 0.841], ["O", 0.8217, 0.278, 0.7293], ["O", 0.5307, 0.1197, 0.8964], ["Pr", 0.041, 0.1543, 0.6425]]}, "definitions": "The barrier for holes is the channel's valence edge less the insulator's, and that for electrons is the insulator's conduction edge less the channel's. By our own rule, the glass's valence edge passes over one filled level for every 20 anions, which in oxides usually puts it 0.2 to 0.7 eV under the highest, and with nitrogen can put it further. Its conduction edge passes over up to as many empty levels that are spread over fewer than ten atoms.", "run_times": ["r²SCAN and HSE06 on the channel's crystal in our DFT code (4 atoms): 11 s on 16 vCPUs (Intel Xeon).", "melt, quench and vibrations of the glass with PET-MAD, 6 runs (95 atoms): 1,530 to 3,794 s each on 4 vCPUs (AMD EPYC).", "r²SCAN relaxation of the glass in our DFT code, 6 runs (95 atoms): 206 to 412 s each on 16 vCPUs (AMD EPYC).", "levels of the glass in our DFT code, once with HSE06 and twice with dielectric-dependent PBE0, 6 runs (95 atoms): 290 to 715 s each on 16 vCPUs (AMD EPYC, Intel Xeon).", "melt and quench of the insulator on the channel with PET-MAD, 10 runs (277 atoms): 721 to 3,593 s each on 16 vCPUs (AMD EPYC, Intel Xeon).", "r²SCAN relaxation of the stack in our DFT code, 10 runs (367 atoms): 725 to 1,431 s each on 16 vCPUs (Intel Xeon)."]}